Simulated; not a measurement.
{"formula": "Pb3(PO4)2", "space_group": "R-3m", "property": "relaxed structure and formation energy", "method": {"name": "r²SCAN+rVV10", "program": "dft", "known_error": "On layered crystals in our tests, it missed measured formation enthalpies by 0.08 eV per atom and volumes by 1.9% on average. Its competing phases and elements may have used any of our builds. Put on one zero, their energies agreed within 0.13 meV per atom in nine of ten, but about one magnetic run in fifty ended in another state."}, "notes": ["A learned potential took the relaxation's first steps, and DFT finished it. No distortion of lower symmetry was looked for, except any that an order of spins or orbitals brings, so the crystal may be unstable against one.", "The values with spin–orbit coupling rest on a further run, with no atom moved. All the others leave it out. In our tests on four compounds of Pb, formation energies lay 0.12 eV per atom below measured enthalpies on average without the coupling, and 0.03 below with it.", "The hull is built from a list of measured and predicted phases of these elements, in the same method. Most of those were relaxed by a learned potential and then loosely by DFT, which in a few left the potential's cell as it was.", "Without spin–orbit coupling, which lowers free atoms of Tl, Pb, Bi and Po, the cohesive energy is too high.", "A label such as Pb1 counts that element's sites, in the structure's order.", "The formation energy is relative to fcc Pb, black P (measured enthalpies usually start from red P or else from white P, which lies higher) and O₂ molecules.", "The gap in r²SCAN+rVV10 is typically 20 to 30% too narrow, by our tests.", "With spin–orbit coupling a gap in r²SCAN+rVV10 is usually too narrow, so it needn't be nearer the real one than the gap without."], "caution": "Some of these results are doubtful; see the notes after them.", "structure": {"cell": {"a": 5.454, "c": 20.163}, "sites": [["Pb", "3a", 0, 0, 0], ["Pb", "6c", 0, 0, 0.2111], ["P", "6c", 0, 0, 0.4042], ["O", "6c", 0, 0, 0.3279], ["O", "18h", 0.1542, 0.8458, 0.5698]], "relaxed_in": "r²SCAN+rVV10", "before_relaxation": {"source": "a calculated one from the Materials Project", "space_group": "C2/m", "cell": {"a": 9.544, "b": 5.641, "c": 7.581, "beta": 115.07}, "sites": [["Pb", "2a", 0, 0, 0], ["Pb", "4i", 0.2221, 0, 0.6417], ["P", "4i", 0.4042, 0, 0.2083], ["O", "4i", 0.2783, 0, 0.2886], ["O", "4i", 0.324, 0, 0.9826], ["O", "8j", 0.0094, 0.2755, 0.2832]]}}, "values": {"formation_energy_eV_per_atom": -2.105, "energy_above_hull_meV_per_atom": 5, "cohesive_energy_eV_per_atom": 5.12, "band_gap_eV": 3.81, "gap_is_direct": false, "least_direct_gap_eV": 3.99, "density_g_per_cm3": 7.78, "volume_Å3_per_atom": 13.32, "magnetic_order": "none", "formation_energy_with_spin_orbit_eV_per_atom": -2.021, "band_gap_with_spin_orbit_eV": 3.35, "least_direct_gap_with_spin_orbit_eV": 3.53, "dimensions_of_bonding": 3, "is_polar": false, "nearest_neighbours_Å": {"P–O": 1.54, "Pb–O": 2.36}, "neighbours": {"Pb1": "6 O at 2.59 Å", "Pb2": "10 O (1 at 2.36, 6 at 2.78 and 3 at 2.86 Å)", "P": "4 O (1 at 1.54 and 3 at 1.55 Å)", "O1": "1 P at 1.54 Å and 1 Pb at 2.36 Å (P–O–Pb 180°)", "O2": "1 P at 1.55 Å and 4 Pb (1 at 2.59, 2 at 2.78 and 1 at 2.86 Å)"}, "shortest_distances_of_other_pairs_Å": {"Pb–Pb": 3.62}, "lowest_mixture_of_other_formulas": [{"formula": "Pb10O(PO4)6", "space_group": "P3", "share_of_atoms": 0.788, "formation_energy_eV_per_atom": -2.064, "structure_is_from": "the Materials Project"}, {"formula": "Pb2P2O7", "space_group": "P-1", "share_of_atoms": 0.211, "formation_energy_eV_per_atom": -2.182, "structure_is_from": "the Materials Project"}], "energy_above_that_mixture_meV_per_atom": -16}, "measured": ["Measured on Pb3(PO4)2 (low-temperature monoclinic, C2/c): density 7.43 g/cm³ (single crystal, X-ray density).", "Measured on Pb3(PO4)2 (C2/c): density 7.45 g/cm³.", "Measured on Pb3(PO4)2 (low-temperature monoclinic, C2/c): density 7.38 g/cm³ (single crystal, directly measured density).", "Measured on Pb3(PO4)2 (C2/c): formation enthalpy -620.3 kcal/mol (single crystal, 298 K).", "Measured on Pb3(PO4)2 (C2/c): formation enthalpy -2594 kJ/mol (298.15 K).", "Measured on Pb3(PO4)2 (C2/c): formation enthalpy -2.069 eV/atom (single crystal, 298 K).", "Measured on P2Pb3O8 (C2/c): volume 13.93 Å³/atom (diffraction).", "Measured on P2Pb3O8 (C2/c): volume 15.05 Å³/atom (diffraction).", "Measured on P2Pb3O8 (C2/c): volume 13.72 Å³/atom (diffraction)."], "notes_on_the_results": {"notes": ["The crystal's relaxation began in space group C2/m with 13 atoms in the primitive cell, and ended within 0.03 Å of the higher symmetry of space group R-3m.", "Through its 6 O, Pb1 shares faces with 2 Pb, edges with 6 Pb, and corners with 6 P. Through its 10 O, Pb2 shares faces with 4 Pb, edges with 3 Pb and 3 P, and corners with 6 Pb and 4 P. Through its 4 O, P shares edges with 3 Pb, and corners with 7 Pb.", "The strongest bonds, judged by their lengths, form layers, but the longer bonds between those add up to enough for the network to count as three-dimensional. They wouldn't if all were about 0.1 Å longer, so calling it three-dimensional says little about how firmly the layers hold.", "The crystal lies 5 meV per atom above another structure of this formula, a measured one (COD 2102242) in space group C2/c. That structure has a formation energy of −2.110 eV per atom and 13.7 Å³ per atom, and is listed with 26 atoms in its primitive cell. On its own mesh of k-points, that structure's gap is 4.1 eV in r²SCAN+rVV10.", "The relaxed crystal is itself among the listed phases, one from the Materials Project, and the Materials Project or the COD lists a sample in that entry's space group, which needn't be the relaxed crystal's.", "No moments survive from a start with parallel spins.", "The band gap is indirect, from a point near k = (0.17, 0.42, 1) to a point near k = (0, 0.41, 0.24). The least direct gap lies at a point near k = (0, 0.45, 0.53). Here k is in the reciprocal axes of the conventional cell."]}, "run_times": {"relaxation_and_ground_state": ["r²SCAN+rVV10 single point, 2 runs (13 atoms): 7 s (45 k-points) and 17 s (63 k-points, spin-polarised) on 4 vCPUs (AMD EPYC).", "r²SCAN+rVV10 relaxation, 2 runs (13 atoms): 7 s (240 k-points, 2 steps) and 13 s (63 k-points, 11 steps) on 16 vCPUs (AMD EPYC).", "r²SCAN+rVV10 single point with band energies, 3 runs (13 atoms, 60 k-points): from 5 s (bands at 115 k-points) to 7 s (bands at 88 k-points) on 16 vCPUs (AMD EPYC), summing to 18 s.", "r²SCAN+rVV10+SOC single point with band energies, 2 runs (13 atoms, 45 k-points): 5 s (bands at 13 k-points) and 10 s (with a search for the band edges over many further k-points) on 16 vCPUs (AMD EPYC).", "Together these used 16 vCPU-minutes."]}}